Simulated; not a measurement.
{"formula": "NaMg3Al6Si6O18(BO3)3(OH)4", "space_group": "R3m", "property": "infrared spectrum", "method": {"name": "r²SCAN, from the harmonic vibrations at Γ and the Born charges", "program": "dft", "known_error": "In our tests of r²SCAN on 200 measured infrared and Raman lines of 41 crystals, half of the frequencies were within 1.6% and nine in ten within 7%, soft ones worst, but no intensity was compared with a measurement."}, "notes": ["By symmetry, the optical modes are 31A1 + 53E, seen in both Raman and infrared spectra; and 22A2, seen in neither.", "Only a few kinds of bond are examined in naming a mode's motion, so it may also stretch others.", "The lines are at their harmonic, transverse frequencies. Stability away from Γ wasn't calculated. Intensities are areas, averaged over directions and for a mole of the formula as it's written. A relative one has the largest as 100, and is null where symmetry forbids the line. Brackets give the direction of the field that is absorbed. Only the main shares of the kinetic energy are given.", "Harmonic stretches of bonds to H lie several per cent above the real ones.", "The remaining notes are on the crystal's structure and ground state.", "The gap in r²SCAN is typically 20 to 30% too narrow, by our tests."], "values": {"infrared_active_lines": 84, "strongest_line_cm-1": 976, "its_intensity_km_per_mol": 4882, "total_intensity_km_per_mol": 39198, "highest_polar_longitudinal_frequency_cm-1": 3952, "lines": [{"frequency_cm-1": 109, "symmetry": "E (⊥ c)", "relative_intensity": 0, "raman_active": true, "kinetic_energy": "Na 72%"}, {"frequency_cm-1": 133, "symmetry": "E (⊥ c)", "relative_intensity": 0, "raman_active": true, "kinetic_energy": "O 73%, Si 15%", "motion": "bends Si₆O₁₈ groups"}, {"frequency_cm-1": 143, "symmetry": "A2", "relative_intensity": null, "raman_active": false, "kinetic_energy": "O 61%, Si 32%", "motion": "turns Si₆O₁₈ groups"}, {"frequency_cm-1": 145, "symmetry": "A1 (∥ c)", "relative_intensity": 0, "raman_active": true, "kinetic_energy": "O 99%", "motion": "bends Si₆O₁₈ groups"}, {"frequency_cm-1": 162, "symmetry": "A2", "relative_intensity": null, "raman_active": false, "kinetic_energy": "O 57%, Al 26%, Si 15%"}, {"frequency_cm-1": 170, "symmetry": "E (⊥ c)", "relative_intensity": 3, "raman_active": true, "kinetic_energy": "O 46%, Mg 18%"}, {"frequency_cm-1": 170, "symmetry": "A1 (∥ c)", "relative_intensity": 0, "raman_active": true, "kinetic_energy": "O 38%, Na 30%, Mg 21%"}, {"frequency_cm-1": 196, "symmetry": "E (⊥ c)", "relative_intensity": 0, "raman_active": true, "kinetic_energy": "O 65%"}, {"frequency_cm-1": 208, "symmetry": "E (⊥ c)", "relative_intensity": 1, "raman_active": true, "kinetic_energy": "O 74%"}, {"frequency_cm-1": 211, "symmetry": "A1 (∥ c)", "relative_intensity": 0, "raman_active": true, "kinetic_energy": "O 69%, Al 22%"}, {"frequency_cm-1": 227, "symmetry": "A1 (∥ c)", "relative_intensity": 0, "raman_active": true, "kinetic_energy": "Na 39%, O 36%"}, {"frequency_cm-1": 227, "symmetry": "A2", "relative_intensity": null, "raman_active": false, "kinetic_energy": "O 49%, Mg 37%"}, {"frequency_cm-1": 230, "symmetry": "E (⊥ c)", "relative_intensity": 6, "raman_active": true, "kinetic_energy": "O 64%, Al 21%"}, {"frequency_cm-1": 233, "symmetry": "E (⊥ c)", "relative_intensity": 2, "raman_active": true, "kinetic_energy": "O 51%, Mg 22%"}, {"frequency_cm-1": 247, "symmetry": "A2", "relative_intensity": null, "raman_active": false, "kinetic_energy": "O 58%, Al 37%"}, {"frequency_cm-1": 249, "symmetry": "E (⊥ c)", "relative_intensity": 0, "raman_active": true, "kinetic_energy": "O 69%, Si 15%"}, {"frequency_cm-1": 249, "symmetry": "A1 (∥ c)", "relative_intensity": 0, "raman_active": true, "kinetic_energy": "O 54%, Na 18%"}, {"frequency_cm-1": 275, "symmetry": "E (⊥ c)", "relative_intensity": 0, "raman_active": true, "kinetic_energy": "O 65%"}, {"frequency_cm-1": 278, "symmetry": "A1 (∥ c)", "relative_intensity": 3, "raman_active": true, "kinetic_energy": "O 77%"}, {"frequency_cm-1": 283, "symmetry": "E (⊥ c)", "relative_intensity": 0, "raman_active": true, "kinetic_energy": "O 62%, Al 22%"}, {"frequency_cm-1": 286, "symmetry": "A2", "relative_intensity": null, "raman_active": false, "kinetic_energy": "O 57%, Si 16%, Al 15%"}, {"frequency_cm-1": 291, "symmetry": "E (⊥ c)", "relative_intensity": 0, "raman_active": true, "kinetic_energy": "O 44%, Mg 29%"}, {"frequency_cm-1": 299, "symmetry": "E (⊥ c)", "relative_intensity": 5, "raman_active": true, "kinetic_energy": "O 61%, Al 21%"}, {"frequency_cm-1": 299, "symmetry": "A1 (∥ c)", "relative_intensity": 1, "raman_active": true, "kinetic_energy": "O 70%, Al 19%", "motion": "bends Si₆O₁₈ groups"}, {"frequency_cm-1": 308, "symmetry": "E (⊥ c)", "relative_intensity": 0, "raman_active": true, "kinetic_energy": "O 71%, Al 18%"}, {"frequency_cm-1": 314, "symmetry": "A1 (∥ c)", "relative_intensity": 0, "raman_active": true, "kinetic_energy": "O 82%", "motion": "bends Si₆O₁₈ groups"}, {"frequency_cm-1": 319, "symmetry": "A2", "relative_intensity": null, "raman_active": false, "kinetic_energy": "O 37%, Al 30%, Si 28%"}, {"frequency_cm-1": 329, "symmetry": "E (⊥ c)", "relative_intensity": 6, "raman_active": true, "kinetic_energy": "O 70%, Si 17%"}, {"frequency_cm-1": 334, "symmetry": "E (⊥ c)", "relative_intensity": 5, "raman_active": true, "kinetic_energy": "O 66%"}, {"frequency_cm-1": 338, "symmetry": "A1 (∥ c)", "relative_intensity": 0, "raman_active": true, "kinetic_energy": "O 82%"}, {"frequency_cm-1": 342, "symmetry": "A2", "relative_intensity": null, "raman_active": false, "kinetic_energy": "O 55%, Al 32%", "motion": "bends Si₆O₁₈ groups"}, {"frequency_cm-1": 347, "symmetry": "E (⊥ c)", "relative_intensity": 4, "raman_active": true, "kinetic_energy": "O 80%", "motion": "bends Si₆O₁₈ groups"}, {"frequency_cm-1": 353, "symmetry": "A1 (∥ c)", "relative_intensity": 2, "raman_active": true, "kinetic_energy": "O 57%, Mg 31%"}, {"frequency_cm-1": 354, "symmetry": "E (⊥ c)", "relative_intensity": 1, "raman_active": true, "kinetic_energy": "O 56%"}, {"frequency_cm-1": 366, "symmetry": "E (⊥ c)", "relative_intensity": 4, "raman_active": true, "kinetic_energy": "O 59%, Al 22%"}, {"frequency_cm-1": 374, "symmetry": "A2", "relative_intensity": null, "raman_active": false, "kinetic_energy": "O 57%, Al 28%"}, {"frequency_cm-1": 376, "symmetry": "A1 (∥ c)", "relative_intensity": 4, "raman_active": true, "kinetic_energy": "O 66%, Al 29%"}, {"frequency_cm-1": 379, "symmetry": "E (⊥ c)", "relative_intensity": 4, "raman_active": true, "kinetic_energy": "O 55%"}, {"frequency_cm-1": 393, "symmetry": "E (⊥ c)", "relative_intensity": 3, "raman_active": true, "kinetic_energy": "O 70%, Al 17%"}, {"frequency_cm-1": 398, "symmetry": "A2", "relative_intensity": null, "raman_active": false, "kinetic_energy": "O 59%, Si 28%", "motion": "bends Si₆O₁₈ groups"}, {"frequency_cm-1": 401, "symmetry": "A2", "relative_intensity": null, "raman_active": false, "kinetic_energy": "O 58%, Si 26%", "motion": "bends Si₆O₁₈ groups"}, {"frequency_cm-1": 402, "symmetry": "E (⊥ c)", "relative_intensity": 0, "raman_active": true, "kinetic_energy": "O 64%"}, {"frequency_cm-1": 402, "symmetry": "A1 (∥ c)", "relative_intensity": 3, "raman_active": true, "kinetic_energy": "O 57%, Al 25%"}, {"frequency_cm-1": 406, "symmetry": "E (⊥ c)", "relative_intensity": 32, "raman_active": true, "kinetic_energy": "O 59%"}, {"frequency_cm-1": 412, "symmetry": "A1 (∥ c)", "relative_intensity": 0, "raman_active": true, "kinetic_energy": "O 56%, Mg 25%, Al 16%"}, {"frequency_cm-1": 424, "symmetry": "E (⊥ c)", "relative_intensity": 11, "raman_active": true, "kinetic_energy": "O 62%, Al 26%", "motion": "stretches Al–O"}, {"frequency_cm-1": 428, "symmetry": "E (⊥ c)", "relative_intensity": 7, "raman_active": true, "kinetic_energy": "O 54%"}, {"frequency_cm-1": 433, "symmetry": "A1 (∥ c)", "relative_intensity": 1, "raman_active": true, "kinetic_energy": "O 67%, Al 17%"}, {"frequency_cm-1": 440, "symmetry": "A2", "relative_intensity": null, "raman_active": false, "kinetic_energy": "O 64%, Mg 19%"}, {"frequency_cm-1": 448, "symmetry": "E (⊥ c)", "relative_intensity": 0, "raman_active": true, "kinetic_energy": "O 59%, H 16%"}, {"frequency_cm-1": 455, "symmetry": "A2", "relative_intensity": null, "raman_active": false, "kinetic_energy": "O 63%, Al 17%", "motion": "stretches Al–O"}, {"frequency_cm-1": 457, "symmetry": "A1 (∥ c)", "relative_intensity": 12, "raman_active": true, "kinetic_energy": "O 63%"}, {"frequency_cm-1": 457, "symmetry": "E (⊥ c)", "relative_intensity": 18, "raman_active": true, "kinetic_energy": "O 60%, Al 20%"}, {"frequency_cm-1": 466, "symmetry": "E (⊥ c)", "relative_intensity": 0, "raman_active": true, "kinetic_energy": "O 55%"}, {"frequency_cm-1": 471, "symmetry": "A1 (∥ c)", "relative_intensity": 43, "raman_active": true, "kinetic_energy": "O 42%, Al 38%", "motion": "stretches Al–O"}, {"frequency_cm-1": 476, "symmetry": "A1 (∥ c)", "relative_intensity": 0, "raman_active": true, "kinetic_energy": "O 76%", "motion": "bends Si₆O₁₈ groups"}, {"frequency_cm-1": 488, "symmetry": "E (⊥ c)", "relative_intensity": 73, "raman_active": true, "kinetic_energy": "O 54%, Mg 19%, Al 16%"}, {"frequency_cm-1": 490, "symmetry": "A2", "relative_intensity": null, "raman_active": false, "kinetic_energy": "O 71%, Al 21%", "motion": "stretches Al–O"}, {"frequency_cm-1": 495, "symmetry": "E (⊥ c)", "relative_intensity": 4, "raman_active": true, "kinetic_energy": "O 69%"}, {"frequency_cm-1": 506, "symmetry": "A1 (∥ c)", "relative_intensity": 4, "raman_active": true, "kinetic_energy": "O 49%, Mg 27%"}, {"frequency_cm-1": 507, "symmetry": "E (⊥ c)", "relative_intensity": 0, "raman_active": true, "kinetic_energy": "O 69%, Al 16%", "motion": "bends Si₆O₁₈ groups"}, {"frequency_cm-1": 510, "symmetry": "E (⊥ c)", "relative_intensity": 37, "raman_active": true, "kinetic_energy": "O 49%, Al 37%", "motion": "stretches Al–O"}, {"frequency_cm-1": 526, "symmetry": "A1 (∥ c)", "relative_intensity": 0, "raman_active": true, "kinetic_energy": "O 72%"}, {"frequency_cm-1": 532, "symmetry": "E (⊥ c)", "relative_intensity": 0, "raman_active": true, "kinetic_energy": "O 75%", "motion": "bends Si₆O₁₈ groups"}, {"frequency_cm-1": 545, "symmetry": "A2", "relative_intensity": null, "raman_active": false, "kinetic_energy": "O 65%, Si 20%", "motion": "bends Si₆O₁₈ groups"}, {"frequency_cm-1": 558, "symmetry": "E (⊥ c)", "relative_intensity": 9, "raman_active": true, "kinetic_energy": "O 49%, Al 38%", "motion": "stretches Al–O"}, {"frequency_cm-1": 583, "symmetry": "E (⊥ c)", "relative_intensity": 15, "raman_active": true, "kinetic_energy": "O 59%, Al 20%, Si 16%", "motion": "bends Si₆O₁₈ groups"}, {"frequency_cm-1": 600, "symmetry": "E (⊥ c)", "relative_intensity": 0, "raman_active": true, "kinetic_energy": "O 52%, Al 28%", "motion": "stretches Al–O"}, {"frequency_cm-1": 622, "symmetry": "A2", "relative_intensity": null, "raman_active": false, "kinetic_energy": "O 58%, Al 30%", "motion": "bends Si₆O₁₈ groups"}, {"frequency_cm-1": 623, "symmetry": "E (⊥ c)", "relative_intensity": 2, "raman_active": true, "kinetic_energy": "O 62%", "motion": "bends Si₆O₁₈ groups"}, {"frequency_cm-1": 629, "symmetry": "A1 (∥ c)", "relative_intensity": 5, "raman_active": true, "kinetic_energy": "O 71%, B 21%", "motion": "bends BO₃ groups"}, {"frequency_cm-1": 648, "symmetry": "E (⊥ c)", "relative_intensity": 0, "raman_active": true, "kinetic_energy": "O 75%", "motion": "bends BO₃ groups"}, {"frequency_cm-1": 651, "symmetry": "A1 (∥ c)", "relative_intensity": 8, "raman_active": true, "kinetic_energy": "H 42%, O 33%, Si 18%"}, {"frequency_cm-1": 679, "symmetry": "A1 (∥ c)", "relative_intensity": 0, "raman_active": true, "kinetic_energy": "O 51%, Al 19%", "motion": "stretches Al–O"}, {"frequency_cm-1": 685, "symmetry": "E (⊥ c)", "relative_intensity": 8, "raman_active": true, "kinetic_energy": "H 51%, O 25%", "motion": "turns OH groups"}, {"frequency_cm-1": 689, "symmetry": "A2", "relative_intensity": null, "raman_active": false, "kinetic_energy": "O 84%", "motion": "bends BO₃ groups"}, {"frequency_cm-1": 704, "symmetry": "A1 (∥ c)", "relative_intensity": 15, "raman_active": true, "kinetic_energy": "O 52%, Si 30%"}, {"frequency_cm-1": 708, "symmetry": "E (⊥ c)", "relative_intensity": 0, "raman_active": true, "kinetic_energy": "O 47%, Si 28%"}, {"frequency_cm-1": 719, "symmetry": "E (⊥ c)", "relative_intensity": 7, "raman_active": true, "kinetic_energy": "O 43%, Si 38%"}, {"frequency_cm-1": 737, "symmetry": "E (⊥ c)", "relative_intensity": 5, "raman_active": true, "kinetic_energy": "O 55%, Si 20%, H 15%"}, {"frequency_cm-1": 759, "symmetry": "A1 (∥ c)", "relative_intensity": 13, "raman_active": true, "kinetic_energy": "O 42%, B 38%", "motion": "bends BO₃ groups"}, {"frequency_cm-1": 761, "symmetry": "E (⊥ c)", "relative_intensity": 0, "raman_active": true, "kinetic_energy": "O 44%, B 41%", "motion": "bends BO₃ groups"}, {"frequency_cm-1": 777, "symmetry": "A1 (∥ c)", "relative_intensity": 5, "raman_active": true, "kinetic_energy": "Si 58%, O 18%", "motion": "stretches Si–O"}, {"frequency_cm-1": 948, "symmetry": "E (⊥ c)", "relative_intensity": 5, "raman_active": true, "kinetic_energy": "O 70%, Si 18%", "motion": "stretches Si–O"}, {"frequency_cm-1": 957, "symmetry": "A2", "relative_intensity": null, "raman_active": false, "kinetic_energy": "O 85%", "motion": "stretches Si–O"}, {"frequency_cm-1": 962, "symmetry": "A1 (∥ c)", "relative_intensity": 7, "raman_active": true, "kinetic_energy": "O 84%", "motion": "stretches B–O symmetrically"}, {"frequency_cm-1": 963, "symmetry": "A2", "relative_intensity": null, "raman_active": false, "kinetic_energy": "O 48%, H 36%, Si 16%", "motion": "stretches Si–O antisymmetrically"}, {"frequency_cm-1": 976, "symmetry": "E (⊥ c)", "relative_intensity": 100, "raman_active": true, "kinetic_energy": "O 59%, Si 26%", "motion": "stretches Si–O"}, {"frequency_cm-1": 977, "symmetry": "A2", "relative_intensity": null, "raman_active": false, "kinetic_energy": "O 55%, H 28%, Si 17%", "motion": "stretches Si–O antisymmetrically"}, {"frequency_cm-1": 992, "symmetry": "E (⊥ c)", "relative_intensity": 44, "raman_active": true, "kinetic_energy": "H 59%, O 30%", "motion": "turns OH groups"}, {"frequency_cm-1": 1003, "symmetry": "E (⊥ c)", "relative_intensity": 14, "raman_active": true, "kinetic_energy": "O 87%"}, {"frequency_cm-1": 1028, "symmetry": "A2", "relative_intensity": null, "raman_active": false, "kinetic_energy": "O 47%, Si 28%, H 22%", "motion": "stretches Si–O antisymmetrically"}, {"frequency_cm-1": 1029, "symmetry": "E (⊥ c)", "relative_intensity": 4, "raman_active": true, "kinetic_energy": "O 63%, Si 33%", "motion": "stretches Si–O antisymmetrically"}, {"frequency_cm-1": 1041, "symmetry": "A1 (∥ c)", "relative_intensity": 60, "raman_active": true, "kinetic_energy": "O 68%, Si 31%", "motion": "stretches Si–O antisymmetrically"}, {"frequency_cm-1": 1043, "symmetry": "E (⊥ c)", "relative_intensity": 0, "raman_active": true, "kinetic_energy": "O 69%, Si 28%", "motion": "stretches Si–O antisymmetrically"}, {"frequency_cm-1": 1053, "symmetry": "E (⊥ c)", "relative_intensity": 10, "raman_active": true, "kinetic_energy": "O 72%, Si 22%", "motion": "stretches Si–O"}, {"frequency_cm-1": 1055, "symmetry": "A1 (∥ c)", "relative_intensity": 6, "raman_active": true, "kinetic_energy": "O 74%, Si 25%", "motion": "stretches Si–O symmetrically"}, {"frequency_cm-1": 1100, "symmetry": "A2", "relative_intensity": null, "raman_active": false, "kinetic_energy": "O 77%, Si 16%", "motion": "stretches Si–O"}, {"frequency_cm-1": 1102, "symmetry": "E (⊥ c)", "relative_intensity": 18, "raman_active": true, "kinetic_energy": "O 80%, Si 19%", "motion": "stretches Si–O"}, {"frequency_cm-1": 1253, "symmetry": "E (⊥ c)", "relative_intensity": 53, "raman_active": true, "kinetic_energy": "B 68%, O 30%", "motion": "stretches B–O antisymmetrically"}, {"frequency_cm-1": 1299, "symmetry": "A2", "relative_intensity": null, "raman_active": false, "kinetic_energy": "B 60%, O 34%", "motion": "stretches B–O antisymmetrically"}, {"frequency_cm-1": 1360, "symmetry": "E (⊥ c)", "relative_intensity": 61, "raman_active": true, "kinetic_energy": "B 72%, O 27%", "motion": "stretches B–O antisymmetrically"}, {"frequency_cm-1": 1412, "symmetry": "A1 (∥ c)", "relative_intensity": 2, "raman_active": true, "kinetic_energy": "B 69%, O 30%", "motion": "stretches B–O antisymmetrically"}, {"frequency_cm-1": 3742, "symmetry": "A1 (∥ c)", "relative_intensity": 14, "raman_active": true, "kinetic_energy": "H 94%", "motion": "stretches O–H"}, {"frequency_cm-1": 3742, "symmetry": "E (⊥ c)", "relative_intensity": 0, "raman_active": true, "kinetic_energy": "H 94%", "motion": "stretches O–H"}, {"frequency_cm-1": 3952, "symmetry": "A1 (∥ c)", "relative_intensity": 0, "raman_active": true, "kinetic_energy": "H 94%", "motion": "stretches O–H"}]}, "structure": {"cell": {"a": 15.968, "c": 7.185}, "sites": [["Na", "3a", 0, 0, 0.0007], ["Mg", "9b", 0.0632, 0.9368, 0.6303], ["Al", "18c", 0.0352, 0.405, 0.3109], ["H", "3a", 0, 0, 0.3476], ["H", "9b", 0.1346, 0.8654, 0.8797], ["Si", "18c", 0.0018, 0.1923, 0.259], ["B", "9b", 0.2233, 0.7767, 0.47], ["O", "3a", 0, 0, 0.4801], ["O", "9b", 0.0925, 0.9075, 0.1688], ["O", "9b", 0.1351, 0.8649, 0.7453], ["O", "9b", 0.2405, 0.7595, 0.8562], ["O", "9b", 0.2716, 0.7284, 0.4459], ["O", "18c", 0.0093, 0.1984, 0.4809], ["O", "18c", 0.0483, 0.3811, 0.8422], ["O", "18c", 0.1228, 0.3952, 0.4809]], "relaxed_in": "r²SCAN", "starting_structure": "a calculated one from the Materials Cloud three-dimensional crystals database, as copied in the data set Massive Atomic Diversity"}, "ground_state": {"method": "r²SCAN", "program": "dft", "energy_above_hull_meV_per_atom": 0, "magnetic_order": "none"}, "notes_on_the_results": {"notes": ["The Born charges, as means over directions and each element's atoms, are 1.16 for Na, 2.03 for Mg, 3.05 for Al, 0.41 for H, 3.22 for Si, 2.19 for B and −1.71 for O. A line's dipole needn't follow from the mean Born charges, since their principal values run from 1.06 to 2.81 for B and from −2.88 to −1.07 for O."]}, "run_times": {"this_property": ["r²SCAN DFPT Γ-point phonons, permittivity and Born charges with their ground state (54 atoms, 28 k-points, further k-points of its own for the field's response): 2.5 min on 16 vCPUs (AMD EPYC)."]}}